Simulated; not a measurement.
{"material": "amorphous Si₇₇B₂₃ oxynitride with 23% N", "nominal_atomic_percent": {"B": 8.55, "N": 14.45, "O": 48.38, "Si": 28.62}, "how_its_cells_were_made": "The learned potential PET-MAD-S 1.6 cooled 6 melts of about 100 atoms (starting temperature 4200 to 4500 K) at 120 K/ps, with its pressure corrected to DFT's, to 45% of their starting temperature, and then to 300 K in a few ps. VASP, in r²SCAN+rVV10 without spin, then relaxed each glass's atoms and volume at 0 K. Springs kept the hot anions from pairing. So fast a quench leaves more disorder than a real glass has, and the composition may really crystallise or unmix.", "caution": "Some of these results are doubtful; see the notes after them.", "cell": "Number 4 of 6. One cell's values scatter about the glass's.", "atoms_in_the_cell": {"B": 9, "N": 15, "O": 49, "Si": 29}, "structure": {"method": "A learned potential's quench, last relaxed in r²SCAN+rVV10 by our DFT code.", "cubic_cell_side_angstrom": 10.987, "positions_angstrom": {"B": [[3.37, 3.01, 4.63], [5.57, 4.52, 0.56], [1.95, 5.07, 10.41], [10.67, 5.86, 0.57], [3.63, 6.84, 9.69], [0.79, 6.44, 2.82], [6.08, 7.95, 6.76], [5.41, 6.72, 4.01], [3.62, 3.63, 10.05]], "N": [[2.47, 3.9, 10.97], [2.87, 2.7, 5.98], [3.03, 5.95, 5.84], [4.69, 0.16, 2.45], [0.24, 1.85, 7.1], [4.99, 4.04, 10.26], [10.19, 3.51, 9.09], [0.03, 6.27, 1.8], [4.63, 2.65, 3.98], [1.55, 6.49, 3.94], [4.89, 4.16, 7.28], [1.51, 10.51, 7.27], [5.19, 5.32, 4.44], [4.94, 6.55, 9.2], [10.8, 10.48, 4.97]], "O": [[7.01, 5.41, 8.69], [2.52, 8.69, 5.39], [10.2, 6.31, 8.28], [3.7, 9.25, 7.66], [3.23, 3.09, 8.86], [7.19, 1.53, 9.54], [5.03, 9.18, 0.61], [7.47, 7.45, 10.3], [6.68, 7.15, 3.81], [1.24, 1.84, 9.85], [0.55, 5.48, 10.49], [3.28, 10.57, 9.9], [5.45, 6.78, 6.49], [4.21, 1.1, 7.71], [6.74, 5.27, 0.55], [8.08, 10.14, 5.17], [10.78, 0.52, 2.43], [10.32, 8.82, 8.93], [5.57, 10.35, 9.0], [9.12, 8.4, 3.83], [6.93, 8.0, 7.83], [7.0, 3.97, 3.24], [2.62, 9.79, 1.26], [4.91, 4.36, 1.75], [9.9, 8.17, 6.31], [9.39, 5.71, 10.89], [2.59, 1.46, 1.19], [7.0, 0.39, 7.16], [8.24, 7.15, 1.78], [0.71, 1.94, 4.51], [5.92, 9.04, 6.0], [3.16, 7.94, 10.35], [9.67, 10.59, 7.14], [6.74, 0.12, 0.62], [6.91, 9.37, 2.51], [2.62, 3.96, 3.94], [1.3, 7.78, 7.51], [8.11, 10.12, 9.25], [0.71, 4.29, 5.71], [9.22, 2.66, 2.69], [9.13, 1.17, 0.55], [7.16, 2.69, 0.98], [2.69, 5.82, 9.56], [2.16, 0.11, 3.47], [5.55, 0.31, 5.06], [4.29, 7.51, 3.85], [6.94, 1.39, 3.23], [0.27, 2.76, 1.13], [10.19, 0.67, 9.3]], "Si": [[4.05, 10.63, 8.47], [3.85, 2.68, 7.41], [1.63, 2.42, 0.3], [6.94, 0.12, 8.74], [7.75, 8.08, 3.03], [9.62, 10.28, 8.73], [4.65, 5.42, 6.07], [6.67, 10.47, 5.86], [3.0, 0.15, 2.09], [7.58, 1.38, 0.12], [5.85, 10.18, 1.58], [5.38, 4.09, 3.32], [7.87, 6.39, 0.44], [1.07, 2.69, 5.91], [10.23, 5.07, 9.3], [2.92, 7.3, 4.74], [0.61, 0.45, 3.84], [5.45, 4.87, 8.79], [5.39, 1.13, 3.7], [2.21, 9.08, 6.97], [10.68, 7.79, 7.71], [1.89, 5.07, 4.92], [6.59, 6.99, 9.03], [9.5, 9.34, 5.17], [10.95, 2.05, 8.82], [10.11, 1.77, 1.68], [7.63, 2.68, 2.56], [3.53, 9.37, 10.97], [0.16, 0.14, 6.61]]}}, "density": {"method": "The volume that VASP's r²SCAN+rVV10 gave after the learned potential's quench.", "known_error": "It was 4% from the measured density (root mean square) in 45 oxide glasses and dense films.", "g_per_cm3": 2.39}, "thermal_conductivity": {"method": "Calculated by the harmonic theory of Allen and Feldman, in r²SCAN+rVV10 without spin, by our plane-wave PAW DFT code. That relaxed the cell's atoms again at its volume, to 0.003 eV/Å, and found its force constants by perturbation theory, at 500 eV and Γ. They were interpolated to 4×4×4 wavevectors, with the long-ranged forces of the Born charges. A mode's diffusivity sums its couplings to the others by the heat flux, and we gave that sum's delta function a Gaussian's standard deviation of 1.7 meV, which is four spacings of the lower half of the modes. The modes have Bose–Einstein statistics, and the structure is frozen at every temperature. Anharmonicity, the long free paths of sound waves, any electrons' heat and a film's interfaces are left out.", "known_error": "It usually reads low, and it failed its check on films. For about 55 bulk oxide glasses at room temperature, it gave a median 0.8 of the measured value, and 0.65 to 1.1 for eight in ten. About a quarter of those were measured as diffusivities, which we multiplied by our own heat capacities. For 19 oxide and nitride films the median was 0.8 too, but that range was 0.5 to 1.6, and it predicted the changes between one laboratory's films no better than assuming none. In–Zn and In–Ga–Zn oxides read 0.45 to 0.75, and no oxide of Hf or Zr could be checked. Other temperatures are nearly unchecked, and the cold values can be much lower still, as Si₃N₄'s was at 100 K.", "at_300_k_w_per_m_k": 0.947, "along_x_y_and_z_at_300_k_w_per_m_k": [0.923, 0.897, 1.02], "by_temperature_w_per_m_k": {"100 K": 0.418, "150 K": 0.613, "200 K": 0.757, "250 K": 0.865, "300 K": 0.947, "400 K": 1.06, "500 K": 1.13, "600 K": 1.18}}, "dielectric_response": {"method": "Perturbation theory in r²SCAN+rVV10 by our DFT code, on a shifted 2×2×2 mesh, with the ions' part from the harmonic modes at Γ. One soft mode can dominate that part in a cell.", "known_error": "These weren't themselves checked against measurements. In 356 oxide cells both constants were a median 2% above those of a method in VASP, whose static constant erred by about 25% against measured oxides. That one was 1.6 to 1.8 times too high for five of nine films with much La or Zr, and only 0.4 to 0.6 of the four highest measured constants, those of Nb₂O₅, SrTa₂O₆, LaLuO₃ and a bismuth borate.", "electronic_dielectric_constant": 2.56, "static_dielectric_constant": 4.78, "mean_born_charges_e": {"B": 2.19, "N": -1.99, "O": -1.7, "Si": 3.22}}, "notes_on_the_results": {"caution": ["In this cell, as last relaxed in r²SCAN+rVV10 by our DFT code, boron has only two neighbours within 2 Å at 1 of 9 sites. The learned potential's fast quench often leaves such atoms, which a real glass needn't have. In r²SCAN+rVV10, cells with them typically have a harmonic mode at 1,800 to 2,100 cm⁻¹, which cells without them lack."]}, "run_times": ["r²SCAN+rVV10 relaxation, perturbation theory with a field and Allen–Feldman sums in our DFT code (102 atoms): 381 s on 16 vCPUs (AMD EPYC)."]}